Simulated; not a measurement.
{"formula": "VPd15Sn4", "space_group": "P4/mmm", "property": "Bader charges", "method": {"name": "r²SCAN, with Bader's analysis of the density", "program": "our DFT code", "known_error": "In our tests on over 100 crystals, our DFT code's and VASP's mean charges of an element differed by 0.01 e in the median, and by about 0.3 e at most, in perchlorates, where our DFT code's match a calculation with all the electrons."}, "notes": ["Sites are numbered by element in the order of the structure's list, and are given only where an element's atoms differ by 0.05 e or more.", "A Bader charge is not an oxidation state: in a salt it's usually smaller, and in an alloy it also counts how the atoms share the space.", "Our own script averages the atoms' charges, and gives any maximum of the density on a bond between two like atoms of a non-metal or metalloid to those atoms.", "Electrons between the atoms, as in an electride, count as an atom's unless the density has a maximum there.", "The values leave out spin–orbit coupling.", "The remaining notes are on the crystal's structure and ground state.", "r²SCAN can give a metal moments that are too large, or that the real one lacks, and can choose the wrong order."], "values": {"mean_charges_e": {"V": 1.29, "Pd": -0.32, "Sn": 0.87}, "charges_of_unlike_sites_e": {"Pd1": -0.36, "Pd2": -0.29, "Pd3": -0.3, "Pd4": -0.3, "Pd5": -0.37, "Pd6": -0.29}, "mean_basin_volumes_Å3": {"V": 10.3, "Pd": 16.2, "Sn": 15.5}}, "structure": {"cell": {"a": 3.98, "c": 19.863}, "sites": [["V", "1a", 0, 0, 0], ["Pd", "1c", 0.5, 0.5, 0], ["Pd", "2e", 0, 0.5, 0.5], ["Pd", "2h", 0.5, 0.5, 0.1958], ["Pd", "2h", 0.5, 0.5, 0.3984], ["Pd", "4i", 0, 0.5, 0.0943], ["Pd", "4i", 0, 0.5, 0.2972], ["Sn", "2g", 0, 0, 0.1968], ["Sn", "2g", 0, 0, 0.399]], "relaxed_in": "r²SCAN", "starting_structure": "a calculated one from the Alexandria database"}, "ground_state": {"method": "r²SCAN", "program": "our DFT code", "energy_above_hull_meV_per_atom": 1, "magnetic_order": "antiferromagnetic"}, "run_times": {"this_property": ["Our DFT code, r²SCAN single point with Bader charges (40 atoms, 392 k-points, spin-polarised): 8.2 min on 16 vCPUs (AMD EPYC)."]}}